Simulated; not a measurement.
{"stack_from_the_bottom_up": "Al(111) | 7 atomic planes of N-terminated rock-salt TaN(111) | Al(111)", "subject": "The electrical resistance and the adhesion of a thin crystalline layer between two conductors, as at the floor of a via in a chip's wiring.", "series": ["Conductors on both sides of 7 atomic planes of N-terminated rock-salt TaN(111) (what changes is the conductor, and with it the match of the lattices)", "Liners between two crystals of Al(111) (what changes is the liner, which is one sheet, a film of about 1 nm, or a few such films)"], "method": {"structure": "Plane-wave PAW r²SCAN in our DFT code, at 0 K, with a smooth cutoff centred on 510 eV and no spin–orbit coupling. The slab has 245 atoms and 110 Å², with vacuum beyond it and a dipole correction. Its crystals share one plane lattice, at which each bulk was relaxed along the normal. Each lead's outer planes keep that bulk's spacing, and the upper ones move as one block. The rest was relaxed with 8 k-points in the plane and 0.2 eV of Gaussian smearing, without spin.", "search": "The search had two stages. In the first, the learned potentials PET-MAD-XS and PET-MAD tried 810 relaxations and short anneals. Those varied each crystal's translation and twin, and the number of each lead's atoms at its face (by whole formula units), which come from or go to its bulk. They kept only unmixed forms whose crystals stayed near their sites beneath their outermost atoms, of which r²SCAN relaxed 8. But this face of TaN can rebuild, so in the second stage it relaxed 12 starts that were made by a fixed rule. Under a perfect face of the conductor, one Ta atom of the outer plane, or about a third, two thirds or all of them, were lifted 1.9 Å, through the N plane. In another start that N plane was slipped sideways. Each was done at both of the film's faces. One more Ta was lifted in the first stage's lowest form, and in the second's for as long as that gained. A face that then had several out was tried with one fewer and with none. A slip that ended low was tried with the first stage's other counts of atoms too. On the relaxations' k-points the second stage's lowest ended 0.10 J/m² (6.3% of the least work that is given) under the first's, and the lowest on finer k-points is given. Each of those starts had one translation and twin, so a lower form may well exist, and no barrier to rebuilding was calculated. The quoted tests of the search, the relaxed depth and the occupations don't cover a rebuilt form such as this one. The faces' cuts, their orientation and the repeat were chosen, and no deeper mixing or reaction was tried.", "resistance": "Landauer transmission at zero bias between two semi-infinite perfect crystals, from plane-wave PAW DFT in our DFT code, in r²SCAN, PBEsol and LAK (the meta-GGA of Lebeda, Aschebrock and Kümmel), all on one structure. The junction's potential comes from a slab of 373 atoms, with about 15 Å or more of each crystal, k-points that span 38 Å or more, a Gaussian smearing of 0.1 eV and no search for lower electronic states. Each crystal's potential comes from a bulk run of its own. The plane waves fade out smoothly around 510 eV in r²SCAN, 480 eV in PBEsol and 570 eV in LAK. The conductance per area, G, is averaged over the electrons' energies at 300 K, with the atoms at rest, and is summed over 52 inequivalent k-points in r²SCAN, on a fixed mesh of 10×10. With G₁ and G₂ the perfect crystals' ballistic conductances, the specific resistance is 1/G − (1/G₁ + 1/G₂)/2, a formula that takes the arriving electrons' directions to be randomised. 1 fΩ m² is 10⁻¹⁵ Ω m².", "adhesion": "The work of adhesion parts two materials. A bare lead is left with a perfect, pure face, for which any atoms come from or go to its bulk, and a film stays on its other side. The film's lower face was relaxed bare both from its form in the stack and with its outer three planes put back on their sites. The first ended 0.49 J/m² (31% of that work) higher, and the second is used. The film's upper face was relaxed bare both from its form in the stack and with its outer three planes put back on their sites. The first ended 0.53 J/m² (35% of that work) higher, and the second is used. Each half keeps the stack's plane lattice, and was shaken and relaxed by r²SCAN, with no search for reconstructions. The energies are single points with 16 k-points and 0.15 eV of smearing, extrapolated to none, each with a search for lower electronic states, which tries other magnetic orders in r²SCAN only. PBEsol and RPBE use r²SCAN's structures, scaled evenly to their own mean volume of the two leads."}, "checks_and_errors": {"resistance": "This method missed its lab check. On sharp joins of 27 pairs of elemental metals, the main method differed from the resistances measured in cold, mostly sputtered multilayers by a factor of 1.8 on average, with 16 too high, and several off by over threefold. A magnet counted by a quarter of the sum of its two spins' resistances. Without the 4 pairs that mix most in those samples the mean factor was 1.6. Where two pairs' measurements differ by over 75%, it ordered them rightly 83% of the time. Through a layer of h-BN it was many orders of magnitude under the one measurement, whose transferred sheet may not have been in clean contact. We found no usable measurement for a conducting liner, a residue or a compound's join. As a second code, SIESTA with TBtrans repeated 88 of our smaller junctions in PBEsol, on the same structures and by the same formula. Of those, 53 had a liner or residue, and 81 were drawn at random. It gave no result on 2 more. It hadn't finished 2 more. Our DFT code's whole resistance differed from SIESTA's by a median 1.9%, and by at most 17%.", "adhesion": "Works of adhesion missed our lab check, on 12 similar pairs, nearly all with Cu. Clean cells at 0 K differed from the measurements, most of which were made hot, by 99% of their size on average (10 too high).", "our_tests_of_these_stacks": "In 12 stacks, longer leads with refined k-points moved the resistance by under 4%, but by 9% through graphene. In eight, denser k-points moved the work by under 1%. Relaxing 4 Å more of each lead moved the work by up to 3%, and the resistance by up to 4% in six joins and by 5, 9 and 21% through three crystalline films. In 11 such stacks drawn at random, a search of twice the effort from another seed found a form over 0.01 J/m² lower once, by 0.08 J/m². The match matters more: Mo(001) | TiN(001) | Mo(001) had about three times the resistance and twice the adhesion with Mo[100] along TiN[110], atom for atom, as with their cube axes aligned, at 8:9 cells.", "limits": "The film has no vacancies or grain boundaries, and its atoms are at rest, so it lacks a real film's own resistivity, and its resistance needn't rise with its thickness. A real liner is often amorphous, off its formula or oxidised. A small repeat has no widely spaced misfit dislocations, and fixes the crystals' orientation and strain. Against most of our conductors the main method rebuilds this face of TaN, which can raise the resistance severalfold or more, while PBEsol often prefers it whole. A real interface needn't reach its lowest form, so the values are only a rough guide to one."}, "layers_in_r²SCAN": {"lower Al": {"crystal": "fcc", "surface_cells": 16, "principal_strains_in_the_plane_percent": [-0.3, -0.3], "strain_along_the_normal_percent": 0.2}, "TaN": {"crystal": "rock salt", "surface_cells": 13, "principal_strains_in_the_plane_percent": [0.5, 0.5], "height_from_its_lowest_atom_to_its_highest_A": 7.66, "least_angle_between_its_closest_rows_of_metal_atoms_and_those_of_the_crystal_below_deg": 14}, "upper Al": {"crystal": "fcc", "surface_cells": 16, "principal_strains_in_the_plane_percent": [-0.3, -0.3], "strain_along_the_normal_percent": 0.2, "least_angle_between_its_closest_rows_of_metal_atoms_and_those_of_the_crystal_below_deg": 14, "orientation": "the lower lead's"}, "atoms_added_to_the_lower_and_the_upper_lead's_perfect_face": [-3, -3]}, "resistance": {"by_method": {"r²SCAN": {"specific_resistance_fOhm_m2": 11.0, "conductance_per_fOhm_m2": 0.08561, "perfect_crystal's_ballistic_conductance_per_fOhm_m2": 1.41, "percent_of_channels_reflected": 93.9, "change_in_the_resistance_on_every_other_k_point_percent": 2.2}, "PBEsol": {"specific_resistance_fOhm_m2": 8.51, "conductance_per_fOhm_m2": 0.1089, "perfect_crystal's_ballistic_conductance_per_fOhm_m2": 1.48, "percent_of_channels_reflected": 92.6, "change_in_the_resistance_on_every_other_k_point_percent": 3.1}, "LAK": {"specific_resistance_fOhm_m2": 13.6, "conductance_per_fOhm_m2": 0.06963, "perfect_crystal's_ballistic_conductance_per_fOhm_m2": 1.39, "percent_of_channels_reflected": 95.0, "change_in_the_resistance_on_every_other_k_point_percent": 2.7}}, "range_across_methods_as_percent_of_their_mean": 46.5, "what_it_adds_to_a_via_of_10_by_10_nm_in_r²SCAN_ohm": 110}, "adhesion": {"lower Al | TaN": {"work_of_adhesion_J_m2": {"r²SCAN": 1.56, "PBEsol": 1.68, "RPBE": 0.98}, "work_functions_of_the_parted_faces_in_r²SCAN_eV": {"lower half": 4.13, "upper half": 5.5}}, "TaN | upper Al": {"work_of_adhesion_J_m2": {"r²SCAN": 1.52, "PBEsol": 1.64, "RPBE": 0.99}, "work_functions_of_the_parted_faces_in_r²SCAN_eV": {"lower half": 5.48, "upper half": 4.13}}}, "other_low_forms": [{"r²SCAN_energy_over_the_given_form_J_m2": 0.002, "r²SCAN_specific_resistance_fOhm_m2": 13.8, "notes": ["At the TaN's face with the lower Al, 1 of the outer plane's 13 Ta atoms in a repeat lies 0.8 Å out from its site, but not beyond the outer N plane's mean height.", "At the TaN's face with the lower Al, the outer N atoms have slipped sideways, to lie nearly over the next N plane's, as in WC-type TaN.", "At the TaN's face with the upper Al, the outer N atoms have slipped sideways, to lie nearly over the next N plane's, as in WC-type TaN."]}, {"r²SCAN_energy_over_the_given_form_J_m2": 0.102, "PBEsol_single_point_energy_over_the_given_form_J_m2": -0.111, "RPBE_single_point_energy_over_the_given_form_J_m2": -0.048, "r²SCAN_specific_resistance_fOhm_m2": 9.05, "notes": ["It's the lowest relaxed form whose crystals are whole, and rebuilt ones that aren't listed may lie under it."]}, {"r²SCAN_energy_over_the_given_form_J_m2": 0.103, "r²SCAN_specific_resistance_fOhm_m2": 8.85, "notes": ["Its crystals are whole."]}], "with_copper_for_comparison": {"Cu(111) | 7 atomic planes of N-terminated rock-salt TaN(111) | Cu(111)": {"specific_resistance_fOhm_m2": {"r²SCAN": 22.6, "PBEsol": 15.2, "LAK": 30.4}, "least_work_of_adhesion_J_m2": {"r²SCAN": 1.38, "PBEsol": 1.23, "RPBE": 0.7}, "notes": ["Its TaN's face is rebuilt, and its lowest whole form has 5.77 fΩ m² in r²SCAN.", "In r²SCAN a form that is only 0.026 J/m² higher has 0.23 times this resistance, so the value hangs on which of them forms.", "In r²SCAN its transmission changes by a factor of 1.6 within 0.1 eV of the Fermi level, so its resistance may be sensitive to the smearing and the functional."]}}, "bonds_and_charges_in_r²SCAN": {"lower Al | TaN": {"spacing_of_the_two_first_layers_A": 1.84, "their_ranges_of_heights_A": [0.09, 0.08], "pairs_of_the_two_materials": {"Al-N": {"shortest_A": 1.85, "within_2.3_A": {"per_nm2": 11.8, "mean_A": 1.86}}, "Al-Ta": {"shortest_A": 3.34}}, "atoms_at_the_interface": {"lower Al": {"Al": {"atoms": 13}}, "TaN": {"N": {"atoms": 13}}}}, "TaN | upper Al": {"spacing_of_the_two_first_layers_A": 1.84, "their_ranges_of_heights_A": [0.19, 0.17], "pairs_of_the_two_materials": {"N-Al": {"shortest_A": 1.84, "within_2.3_A": {"per_nm2": 11.8, "mean_A": 1.86}}, "Ta-Al": {"shortest_A": 3.26}}, "atoms_at_the_interface": {"TaN": {"N": {"atoms": 13}}, "upper Al": {"Al": {"atoms": 13}}}}, "the leads' deeper relaxed planes": {"lower Al": {"Al": {"atoms": 32}}, "upper Al": {"Al": {"atoms": 32}}}}, "notes": ["In r²SCAN a form that is only 0.002 J/m² higher has 1.25 times this resistance, so the value hangs on which of them forms.", "At the TaN's face with the lower Al, the outer N atoms have slipped sideways, to lie nearly over the next N plane's, as in WC-type TaN.", "At the TaN's face with the upper Al, the outer N atoms have slipped sideways, to lie nearly over the next N plane's, as in WC-type TaN.", "In single points by PBEsol and RPBE, a form with whole crystals is lower.", "Its work is counted to the lower of two forms of the bare TaN, rebuilt or as cut, and so needn't be that of a quick cleavage. No cut within the TaN was tried, and one may be weaker."], "structure": {"about": "The relaxed slab. Its first 32 atoms and its next 32 are perfect crystal, which the lower and the upper lead continue.", "cell_A": [[11.2688, 0.0, 0.0], [-5.6344, 9.7591, 0.0], [0.0, 0.0, 43.0]], "atoms_A": [["Al", 7.368, 3.753, 8.811], ["Al", 5.959, 6.193, 8.811], ["Al", 4.551, 8.633, 8.811], ["Al", 8.777, 1.314, 8.811], ["Al", -1.084, 3.753, 8.811], ["Al", -2.492, 6.193, 8.811], ["Al", -3.901, 8.633, 8.811], ["Al", 0.325, 1.314, 8.811], ["Al", 1.734, 3.753, 8.811], ["Al", 0.325, 6.193, 8.811], ["Al", -1.084, 8.633, 8.811], ["Al", 3.142, 1.314, 8.811], ["Al", 4.551, 3.753, 8.811], ["Al", 3.142, 6.193, 8.811], ["Al", 1.734, 8.633, 8.811], ["Al", 5.959, 1.314, 8.811], ["Al", 5.959, 4.567, 6.5], ["Al", 4.551, 7.007, 6.5], ["Al", 3.142, 9.446, 6.5], ["Al", 7.368, 2.127, 6.5], ["Al", -2.492, 4.567, 6.5], ["Al", -3.901, 7.007, 6.5], ["Al", -5.309, 9.446, 6.5], ["Al", -1.084, 2.127, 6.5], ["Al", 0.325, 4.567, 6.5], ["Al", -1.084, 7.007, 6.5], ["Al", -2.492, 9.446, 6.5], ["Al", 1.734, 2.127, 6.5], ["Al", 3.142, 4.567, 6.5], ["Al", 1.734, 7.007, 6.5], ["Al", 0.325, 9.446, 6.5], ["Al", 4.551, 2.127, 6.5], ["Al", 5.457, 1.769, 33.786], ["Al", 4.048, 4.209, 33.786], ["Al", 2.64, 6.648, 33.786], ["Al", 1.231, 9.088, 33.786], ["Al", 8.274, 1.769, 33.786], ["Al", 6.866, 4.209, 33.786], ["Al", 5.457, 6.648, 33.786], ["Al", 4.048, 9.088, 33.786], ["Al", -0.177, 1.769, 33.786], ["Al", -1.586, 4.209, 33.786], ["Al", -2.995, 6.648, 33.786], ["Al", -4.403, 9.088, 33.786], ["Al", 2.64, 1.769, 33.786], ["Al", 1.231, 4.209, 33.786], ["Al", -0.177, 6.648, 33.786], ["Al", -1.586, 9.088, 33.786], ["Al", 6.866, 0.956, 36.097], ["Al", 5.457, 3.395, 36.097], ["Al", 4.048, 5.835, 36.097], ["Al", 2.64, 8.275, 36.097], ["Al", 9.683, 0.956, 36.097], ["Al", 8.274, 3.395, 36.097], ["Al", 6.866, 5.835, 36.097], ["Al", 5.457, 8.275, 36.097], ["Al", 1.231, 0.956, 36.097], ["Al", -0.177, 3.395, 36.097], ["Al", -1.586, 5.835, 36.097], ["Al", -2.995, 8.275, 36.097], ["Al", 4.048, 0.956, 36.097], ["Al", 2.64, 3.395, 36.097], ["Al", 1.231, 5.835, 36.097], ["Al", -0.177, 8.275, 36.097], ["Al", -1.109, 1.977, 13.398], ["Al", -2.509, 4.501, 13.505], ["Al", -3.782, 7.028, 13.478], ["Al", -5.187, 9.384, 13.324], ["Al", 1.656, 2.158, 13.237], ["Al", 0.207, 4.507, 13.43], ["Al", -1.045, 7.067, 13.5], ["Al", -2.401, 9.569, 13.385], ["Al", 4.477, 2.251, 13.359], ["Al", 3.051, 4.608, 13.389], ["Al", 1.711, 6.979, 13.507], ["Al", 0.357, 9.524, 13.444], ["Al", 7.327, 2.128, 13.446], ["Al", 5.937, 4.619, 13.495], ["Al", 4.606, 6.99, 13.435], ["Al", 3.205, 9.35, 13.443], ["Al", 8.758, 2.927, 11.128], ["Al", 7.374, 5.381, 11.136], ["Al", 5.977, 7.801, 11.09], ["Al", 10.182, 0.472, 11.079], ["Al", 0.275, 2.944, 11.069], ["Al", -1.094, 5.386, 11.131], ["Al", -2.468, 7.827, 11.117], ["Al", 1.752, 0.495, 11.054], ["Al", 3.126, 2.973, 11.054], ["Al", 1.706, 5.396, 11.095], ["Al", 0.33, 7.826, 11.113], ["Al", 4.571, 0.522, 11.085], ["Al", 5.957, 2.967, 11.11], ["Al", 4.55, 5.394, 11.11], ["Al", 3.138, 7.811, 11.096], ["Al", 7.373, 0.498, 11.106], ["N", 0.297, 8.158, 17.496], ["N", -2.789, 8.882, 17.533], ["N", 5.425, 9.649, 17.575], ["N", 8.062, 0.678, 17.554], ["N", 5.041, 1.368, 17.539], ["N", 2.008, 2.083, 17.568], ["N", -1.066, 2.937, 17.536], ["N", 7.137, 3.658, 17.555], ["N", 4.154, 4.318, 17.546], ["N", 1.148, 5.058, 17.495], ["N", -1.919, 5.936, 17.567], ["N", 6.248, 6.619, 17.561], ["N", 3.306, 7.374, 17.542], ["Ta", -0.051, 6.403, 18.605], ["Ta", -3.281, 7.158, 18.723], ["Ta", 5.013, 7.918, 18.758], ["Ta", 2.062, 8.657, 18.703], ["Ta", -1.044, 9.366, 18.662], ["Ta", 1.506, 0.357, 18.765], ["Ta", 9.789, 1.133, 18.751], ["Ta", 6.781, 1.912, 18.726], ["Ta", 3.734, 2.565, 18.744], ["Ta", 0.678, 3.32, 18.691], ["Ta", -2.385, 4.181, 18.704], ["Ta", 5.819, 4.898, 18.732], ["Ta", 2.863, 5.62, 18.701], ["N", 0.406, 8.357, 20.054], ["N", -2.893, 8.822, 20.077], ["N", 5.442, 9.629, 20.233], ["N", 8.098, 0.558, 20.133], ["N", 5.209, 1.212, 20.062], ["N", 1.853, 2.096, 20.142], ["N", -1.002, 2.833, 20.067], ["N", 7.088, 3.833, 20.087], ["N", 3.963, 4.274, 20.098], ["N", 1.23, 4.894, 20.071], ["N", -2.402, 5.851, 20.16], ["N", 6.273, 6.702, 20.151], ["N", 3.311, 7.5, 20.114], ["Ta", 1.491, 6.783, 21.039], ["Ta", -1.374, 7.554, 20.958], ["Ta", -4.623, 8.29, 21.662], ["Ta", 3.799, 9.24, 21.643], ["Ta", 6.454, 0.117, 21.545], ["Ta", 3.339, 0.833, 21.074], ["Ta", 0.317, 1.524, 21.673], ["Ta", 8.426, 2.481, 21.049], ["Ta", 5.376, 3.057, 21.134], ["Ta", 2.245, 3.641, 21.617], ["Ta", -0.735, 4.775, 20.97], ["Ta", 7.432, 5.516, 21.626], ["Ta", 4.479, 6.044, 21.15], ["N", 1.969, 8.363, 22.488], ["N", -1.018, 9.283, 22.432], ["N", 1.91, 0.278, 22.448], ["N", 9.551, 1.447, 22.412], ["N", 6.744, 1.997, 22.487], ["N", 3.815, 2.46, 22.501], ["N", 0.295, 3.6, 22.357], ["N", 8.86, 4.141, 22.446], ["N", 5.641, 4.732, 22.52], ["N", 2.734, 5.555, 22.477], ["N", -0.204, 6.353, 22.394], ["N", -2.871, 7.238, 22.383], ["N", 4.771, 7.601, 22.57], ["Ta", 3.124, 7.206, 23.938], ["Ta", 0.222, 8.023, 23.86], ["Ta", -2.735, 8.748, 23.888], ["Ta", 5.372, 9.4, 24.087], ["Ta", 7.998, 0.569, 23.87], ["Ta", 5.023, 1.254, 23.895], ["Ta", 2.102, 1.862, 23.905], ["Ta", -1.075, 2.867, 23.864], ["Ta", 7.128, 3.588, 23.898], ["Ta", 4.039, 4.262, 23.903], ["Ta", 1.017, 5.043, 23.856], ["Ta", -1.952, 5.829, 23.842], ["Ta", 6.077, 6.462, 23.934], ["N", 1.919, 8.601, 25.065], ["N", -1.014, 9.277, 25.068], ["N", 1.493, 0.154, 25.063], ["N", 9.784, 1.078, 24.989], ["N", 6.757, 1.849, 25.065], ["N", 3.747, 2.534, 25.083], ["N", 0.696, 3.208, 24.966], ["N", 8.853, 4.101, 25.044], ["N", 5.815, 4.727, 25.087], ["N", 2.721, 5.458, 25.083], ["N", -0.242, 6.307, 25.041], ["N", -3.335, 7.006, 24.994], ["N", 4.807, 7.771, 25.154], ["Al", 6.103, 6.511, 15.71], ["Al", 3.285, 7.541, 15.695], ["Al", 0.326, 8.051, 15.653], ["Al", -3.241, 8.775, 15.727], ["Al", 10.889, 0.173, 15.744], ["Al", 8.07, 0.771, 15.701], ["Al", 5.212, 1.261, 15.683], ["Al", 2.318, 1.902, 15.739], ["Al", -1.035, 3.214, 15.699], ["Al", 7.212, 3.664, 15.695], ["Al", 4.274, 4.084, 15.694], ["Al", 1.444, 5.069, 15.662], ["Al", -2.128, 6.024, 15.72], ["Al", 1.201, 1.09, 29.242], ["Al", -2.961, 8.35, 29.081], ["Al", -1.652, 5.809, 29.07], ["Al", -0.31, 3.414, 29.186], ["Al", 9.661, 0.919, 29.427], ["Al", 5.58, 8.361, 29.259], ["Al", 6.885, 5.848, 29.115], ["Al", 8.184, 3.32, 29.211], ["Al", 6.874, 0.831, 29.213], ["Al", 2.744, 8.204, 29.235], ["Al", 4.136, 5.851, 29.106], ["Al", 5.453, 3.317, 29.114], ["Al", 4.036, 0.967, 29.135], ["Al", -0.107, 8.218, 29.095], ["Al", 1.218, 5.817, 29.134], ["Al", 2.578, 3.448, 29.103], ["Al", 2.657, 0.154, 31.475], ["Al", -1.582, 7.46, 31.445], ["Al", -0.192, 5.028, 31.474], ["Al", 1.232, 2.616, 31.519], ["Al", 11.125, 0.151, 31.557], ["Al", 6.894, 7.461, 31.486], ["Al", 8.261, 5.029, 31.473], ["Al", 9.661, 2.603, 31.546], ["Al", 8.249, 0.105, 31.558], ["Al", 4.076, 7.441, 31.512], ["Al", 5.456, 5.012, 31.479], ["Al", 6.839, 2.567, 31.514], ["Al", 5.447, 0.121, 31.481], ["Al", 1.229, 7.434, 31.483], ["Al", 2.644, 5.02, 31.483], ["Al", 4.041, 2.586, 31.483], ["Al", -0.182, 6.442, 26.883], ["Al", 2.668, 5.308, 26.919], ["Al", 5.707, 4.865, 26.925], ["Al", -2.07, 4.048, 26.874], ["Al", 0.835, 2.974, 26.815], ["Al", 3.847, 2.501, 26.92], ["Al", 6.951, 2.095, 26.902], ["Al", 9.836, 1.178, 26.847], ["Al", -4.302, 9.672, 26.913], ["Al", -1.258, 9.239, 26.901], ["Al", 1.754, 8.928, 26.896], ["Al", 4.472, 7.798, 26.985], ["Al", -3.194, 6.848, 26.84]]}, "run_times": ["r²SCAN relaxation of a bulk crystal, in our DFT code, 2 runs (1 to 2 atoms): 4 to 6 s each on 8 vCPUs (AMD EPYC).", "r²SCAN relaxation of the bulk crystals on their common plane lattice, in our DFT code (2 atoms): 25 s on 16 vCPUs (Intel Xeon).", "search for the stack's forms with the learned potentials PET-MAD-XS and PET-MAD, 2 runs (245 atoms): 2,736 to 4,970 s each on 16 vCPUs (AMD EPYC, Intel Xeon).", "r²SCAN relaxation of the stack, in our DFT code, 18 runs (243 to 251 atoms): 64 to 175 s each on one H100.", "r²SCAN single point of a strained bulk crystal, in our DFT code (1 atoms): 40 s on 16 vCPUs (Intel Xeon).", "r²SCAN relaxation of the stack, in our DFT code, 2 runs (243 to 245 atoms): 1,515 to 1,980 s each on 32 vCPUs (Intel Xeon).", "r²SCAN relaxation of the stack, in our DFT code, which ended unfinished (251 atoms): 276 s on one H100.", "r²SCAN single point, in our DFT code, 6 runs (168 to 245 atoms): 80 to 126 s each on one H100.", "r²SCAN relaxation of one of the parted halves, in our DFT code, 6 runs (80 to 168 atoms): 8 to 48 s each on one H100.", "r²SCAN single point, in our DFT code, 2 runs (80 atoms): 232 to 272 s each on 16 vCPUs (AMD EPYC).", "PBEsol relaxation of a bulk crystal, in our DFT code (1 atoms): 5 s on 8 vCPUs (AMD EPYC).", "PBEsol single point, in our DFT code, 2 runs (80 atoms): 124 to 166 s each on 16 vCPUs (AMD EPYC).", "RPBE relaxation of a bulk crystal, in our DFT code (1 atoms): 5 s on 8 vCPUs (AMD EPYC).", "RPBE single point, in our DFT code, 2 runs (80 atoms): 120 to 133 s each on 16 vCPUs (AMD EPYC).", "PBEsol single point, in our DFT code, 4 runs (168 to 245 atoms): 45 to 62 s each on one H100.", "RPBE single point, in our DFT code, 4 runs (168 to 245 atoms): 46 to 64 s each on one H100.", "PBEsol single point of a strained bulk crystal, in our DFT code (1 atoms): 17 s on 16 vCPUs (Intel Xeon Platinum 8259CL).", "RPBE single point of a strained bulk crystal, in our DFT code (1 atoms): 10 s on 16 vCPUs (AMD EPYC 9755).", "r²SCAN transmission in our DFT code, 4 runs (373 atoms): 157 to 169 s each on one H100.", "PBEsol transmission in our DFT code (373 atoms): 147 s on one H100.", "LAK transmission in our DFT code (373 atoms): 210 s on one H100."]}